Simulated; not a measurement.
{"formula": "C15H12CuIN2O", "space_group": "P-1", "property": "Bader charges", "method": {"name": "r²SCAN+rVV10, with Bader's analysis of the density", "program": "our DFT code", "known_error": "In our tests on over 100 crystals, our DFT code's and VASP's mean charges of an element differed by 0.01 e in the median, and by about 0.3 e at most, in perchlorates, where our DFT code's match a calculation with all the electrons."}, "notes": ["Sites are numbered by element in the order of the structure's list, and are given only where an element's atoms differ by 0.05 e or more.", "A Bader charge is not an oxidation state: in a salt it's usually smaller, and in an alloy it also counts how the atoms share the space.", "Our own script averages the atoms' charges, and gives any maximum of the density on a bond between two like atoms of a non-metal or metalloid to those atoms.", "The values leave out spin–orbit coupling.", "The remaining notes are on the crystal's structure and ground state.", "r²SCAN binds monovalent Cu in oxides too weakly against divalent Cu and the metal, by about 0.1 eV for each Cu atom in our test against measurement. So it makes Cu₂O unstable against CuO and Cu, though the real one is stable. r²SCAN binds monovalent Cu in halides too weakly against divalent Cu and the metal, by 0.3 to 0.5 eV for each Cu atom in our tests against measurement. So it makes the real CuCl, CuBr and CuI unstable, and halides with less Cu too stable.", "r²SCAN+rVV10 puts Cu's and Ag's filled d levels too high, so such a compound's gap is typically 0.6 to 1.1 eV too narrow, and can close."], "structure": {"cell": {"a": 8.25, "b": 9.249, "c": 10.67, "alpha": 74.5, "beta": 74.32, "gamma": 64.46}, "sites": [["N", "2i", 0.1604, 0.2122, 0.2582], ["N", "2i", 0.26, 0.0373, 0.9803], ["H", "2i", 0.0196, 0.4796, 0.8461], ["H", "2i", 0.0339, 0.2363, 0.7781], ["H", "2i", 0.1251, 0.7311, 0.398], ["H", "2i", 0.1733, 0.9656, 0.8474], ["H", "2i", 0.2363, 0.8214, 0.9928], ["H", "2i", 0.2963, 0.4555, 0.5121], ["H", "2i", 0.3169, 0.4737, 0.0384], ["H", "2i", 0.3099, 0.2117, 0.4455], ["H", "2i", 0.407, 0.8587, 0.8612], ["H", "2i", 0.4266, 0.1178, 0.7191], ["H", "2i", 0.4673, 0.5276, 0.8054], ["H", "2i", 0.4782, 0.6493, 0.3499], ["Cu", "2i", 0.0757, 0.0603, 0.3934], ["C", "2i", 0.0434, 0.6427, 0.2689], ["C", "2i", 0.0525, 0.5076, 0.23], ["C", "2i", 0.1329, 0.6244, 0.369], ["C", "2i", 0.1528, 0.3523, 0.2925], ["C", "2i", 0.1962, 0.0437, 0.1116], ["C", "2i", 0.2088, 0.1897, 0.1364], ["C", "2i", 0.2295, 0.4699, 0.4324], ["C", "2i", 0.2379, 0.3333, 0.3958], ["C", "2i", 0.2695, 0.9141, 0.9159], ["C", "2i", 0.2862, 0.2644, 0.0111], ["C", "2i", 0.3187, 0.1649, 0.9191], ["C", "2i", 0.3401, 0.3962, 0.9698], ["C", "2i", 0.4017, 0.1943, 0.7893], ["C", "2i", 0.4244, 0.426, 0.8395], ["C", "2i", 0.4542, 0.3266, 0.7509], ["O", "2i", 0.1377, 0.9497, 0.1955], ["I", "2i", 0.2711, 0.8659, 0.564]], "relaxed_in": "r²SCAN+rVV10", "starting_structure": "a measured one from the Crystallography Open Database"}, "values": {"mean_charges_e": {"N": -1.31, "H": 0.07, "Cu": 0.55, "C": 0.2, "O": -1.22, "I": -0.45}, "charges_of_unlike_sites_e": {"C1": -0.02, "C2": -0.04, "C3": -0.02, "C4": 0.34, "C5": 1.49, "C6": 0.65, "C7": -0.02, "C8": -0.03, "C9": 0.33, "C10": -0.03, "C11": 0.33, "C12": -0.03, "C13": 0.0, "C14": -0.02, "C15": -0.02}, "mean_basin_volumes_Å3": {"N": 12.5, "H": 6.9, "Cu": 14.7, "C": 10.3, "O": 16.2, "I": 49.4}}, "ground_state": {"method": "r²SCAN+rVV10", "program": "our DFT code", "energy_above_hull_meV_per_atom": 209, "magnetic_order": "none"}, "run_times": {"this_property": ["Our DFT code, r²SCAN+rVV10 single point with Bader charges (64 atoms, 60 k-points): 53 s on 16 vCPUs (AMD EPYC)."]}}